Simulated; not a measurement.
{"formula": "Cu5Au2Ga2", "space_group": "P-1", "property": "Bader charges", "method": {"name": "r²SCAN, with Bader's analysis of the density", "program": "our DFT code", "known_error": "In our tests on over 100 crystals, our DFT code's and VASP's mean charges of an element differed by 0.01 e in the median, and by about 0.3 e at most, in perchlorates, where our DFT code's match a calculation with all the electrons."}, "notes": ["Sites are numbered by element in the order of the structure's list, and are given only where an element's atoms differ by 0.05 e or more.", "A Bader charge is not an oxidation state: in a salt it's usually smaller, and in an alloy it also counts how the atoms share the space.", "Our own script averages the atoms' charges, and gives any maximum of the density on a bond between two like atoms of a non-metal or metalloid to those atoms.", "Electrons between the atoms, as in an electride, count as an atom's unless the density has a maximum there.", "The values leave out spin–orbit coupling."], "caution": "The crystal's structure or ground state is in some doubt; see the notes after the results.", "structure": {"cell": {"a": 4.905, "b": 5.02, "c": 6.328, "alpha": 89.33, "beta": 68.53, "gamma": 62.66}, "sites": [["Cu", "1a", 0, 0, 0], ["Cu", "2i", 0.0418, 0.6355, 0.7184], ["Cu", "2i", 0.121, 0.117, 0.5996], ["Au", "2i", 0.4723, 0.2055, 0.8463], ["Ga", "2i", 0.4454, 0.35, 0.3102]], "relaxed_in": "r²SCAN", "starting_structure": "a calculated one from the Alexandria database"}, "values": {"mean_charges_e": {"Cu": 0.05, "Au": -0.51, "Ga": 0.39}, "charges_of_unlike_sites_e": {"Cu1": 0.09, "Cu2": 0.0, "Cu3": 0.08}, "mean_basin_volumes_Å3": {"Cu": 12.2, "Au": 19.9, "Ga": 12.9}}, "ground_state": {"method": "r²SCAN", "program": "our DFT code", "energy_above_hull_meV_per_atom": 80, "magnetic_order": "none"}, "notes_on_the_results": {"notes": ["The remaining notes are on the crystal's structure and ground state.", "Started from a learned potential's guess instead, DFT relaxes the crystal into another form, with space group P-1 and 13.74 Å³ per atom, which is 45 meV per atom lower, and which the energy above the hull doesn't count."]}, "run_times": {"this_property": ["Our DFT code, r²SCAN single point with Bader charges (9 atoms, 700 k-points): 50 s on 16 vCPUs (Intel Xeon)."]}}